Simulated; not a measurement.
{"formula": "AuP10", "space_group": "P-1", "property": "spin–orbit splittings at the band edges", "method": {"name": "r²SCAN with spin–orbit coupling", "program": "dft", "known_error": "In our tests on 11 semiconductors with no atom heavier than tellurium, r²SCAN's split-off energies were typically 5% under the measured ones (in Carrier and Wei, arXiv:cond-mat/0403409), while its gaps are usually too narrow, and its spin splittings have had only one test against measurement (Sakano et al., arXiv:1205.3005)."}, "notes": ["The bands, and so the gap, were made self-consistent with spin–orbit coupling, with no atom moved.", "The crystal has an inversion, which with time reversal keeps every level twofold, so no band's spins are split.", "Coordinates of k are in the reciprocal axes of the conventional cell."], "caution": "The crystal's structure or ground state is in some doubt; see the notes after the results.", "structure": {"cell": {"a": 7.367, "b": 11.62, "c": 11.958, "alpha": 67.71, "beta": 83.21, "gamma": 83.88}, "sites": [["Au", "2i", 0.2291, 0.1264, 0.464], ["Au", "2i", 0.2248, 0.8258, 0.7619], ["P", "2i", 0.0625, 0.3158, 0.9173], ["P", "2i", 0.0618, 0.5446, 0.6893], ["P", "2i", 0.0722, 0.826, 0.4589], ["P", "2i", 0.0794, 0.0985, 0.1936], ["P", "2i", 0.1699, 0.8941, 0.2609], ["P", "2i", 0.1791, 0.1242, 0.0029], ["P", "2i", 0.1741, 0.6268, 0.4992], ["P", "2i", 0.1892, 0.3532, 0.7316], ["P", "2i", 0.2276, 0.4325, 0.9754], ["P", "2i", 0.2387, 0.6039, 0.7945], ["P", "2i", 0.2538, 0.2062, 0.2442], ["P", "2i", 0.2525, 0.9002, 0.54], ["P", "2i", 0.4717, 0.9033, 0.2648], ["P", "2i", 0.4878, 0.4296, 0.2936], ["P", "2i", 0.4744, 0.635, 0.5117], ["P", "2i", 0.4813, 0.1442, 0.0066], ["P", "2i", 0.4955, 0.6538, 0.0604], ["P", "2i", 0.4956, 0.1631, 0.5364], ["P", "2i", 0.4983, 0.8901, 0.8001], ["P", "2i", 0.4938, 0.3712, 0.7486]], "relaxed_in": "r²SCAN+rVV10", "starting_structure": "a guess, made by putting other elements into another crystal's structure, and relaxing or resizing it with learned potentials"}, "values": {"r²SCAN_gap_without_the_coupling_eV": 1.07, "r²SCAN_gap_with_the_coupling_eV": 1.07, "valence_top_at": "near k = (0.06, 0.13, −0.25)", "conduction_bottom_at": "near k = (0.29, −0.42, 0.04)", "valence_spin_splitting_meV": 0, "valence_spin_splitting_coefficient_α_eV_Å": 0, "conduction_spin_splitting_meV": 0, "conduction_spin_splitting_coefficient_α_eV_Å": 0}, "ground_state": {"method": "r²SCAN+rVV10", "program": "dft", "energy_above_hull_meV_per_atom": 8, "magnetic_order": "none"}, "notes_on_the_results": {"notes": ["Without the coupling, neither edge is a threefold level that lies clear of the other bands, so no split-off energy is given.", "The remaining notes are on the crystal's structure and ground state.", "At its size, the gap in r²SCAN+rVV10 is typically 20 to 40% too narrow, by our tests, and can be under half the real one."]}, "run_times": {"this_property": ["r²SCAN single point, 2 runs (44 atoms): 12 s (12 k-points) and 19 s (45 k-points) on 16 vCPUs (AMD EPYC).", "r²SCAN single point with band energies, 4 runs (44 atoms, 12 k-points): from 16 s (bands at 15 k-points) to 63 s (bands at 75 k-points) on 16 vCPUs (AMD EPYC), summing to 2.8 min.", "r²SCAN+SOC single point with band energies (44 atoms, 12 k-points, with a search for the band edges over many further k-points): 61 s on 16 vCPUs (AMD EPYC).", "Together these used 69 vCPU-minutes."]}}